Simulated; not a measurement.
{"formula": "AgCu2PS4", "space_group": "I-42m", "property": "spin–orbit splittings at the band edges", "method": {"name": "r²SCAN with spin–orbit coupling", "program": "dft", "known_error": "In our tests on 11 semiconductors with no atom heavier than tellurium, r²SCAN's split-off energies were typically 5% under the measured ones (in Carrier and Wei, arXiv:cond-mat/0403409), while its gaps are usually too narrow, and its spin splittings have had only one test against measurement (Sakano et al., arXiv:1205.3005)."}, "notes": ["The bands, and so the gap, were made self-consistent with spin–orbit coupling, with no atom moved.", "Coordinates of k are in the reciprocal axes of the conventional cell.", "The remaining notes are on the crystal's structure and ground state.", "r²SCAN puts Cu's and Ag's filled d levels too high, so such a compound's gap is typically 0.6 to 1.1 eV too narrow, and can close."], "values": {"r²SCAN_gap_without_the_coupling_eV": 1.63, "r²SCAN_gap_with_the_coupling_eV": 1.62, "valence_top_at": "zone-boundary point k = (0.5, 0.5, 0)", "conduction_bottom_at": "Γ", "valence_spin_splitting_meV": 0, "valence_spin_splitting_coefficient_α_eV_Å": 0.12, "conduction_spin_splitting_meV": 0, "conduction_spin_splitting_coefficient_α_eV_Å": "under 0.05"}, "structure": {"cell": {"a": 5.503, "c": 9.73}, "sites": [["Ag", "2a", 0, 0, 0], ["Cu", "4d", 0, 0.5, 0.25], ["P", "2b", 0, 0, 0.5], ["S", "8i", 0.2139, 0.2139, 0.3722]], "relaxed_in": "r²SCAN", "starting_structure": "a calculated one from the Alexandria database"}, "ground_state": {"method": "r²SCAN", "program": "dft", "energy_above_hull_meV_per_atom": 0, "magnetic_order": "none"}, "notes_on_the_results": {"notes": ["Without the coupling, neither edge is a threefold level that lies clear of the other bands, so no split-off energy is given.", "Spins at the valence edge: the band's two branches lie within 1 meV of each other. Near the zone-boundary point k = (0.5, 0.5, 0) they part by 2αk, with a linear coefficient α of 0.12 eV Å along [1 1 0] and next to nothing across it. The spins keep mostly to one axis, along [1 −1 0]. Their component along it makes up 95% of their squared length, with each direction of k weighted by its splitting squared. By the same measure, Rashba's pattern makes up 28%. The points that are equivalent to it, or nearly, have other axes, and over them all the share is 50%.", "Spins at the conduction edge: the band's two branches lie within 1 meV of each other. Near Γ they have no splitting that is linear in k, or one with a coefficient under 0.05 eV Å."]}, "run_times": {"this_property": ["r²SCAN+SOC single point with band energies (8 atoms, 75 k-points, with a search for the band edges over many further k-points): 16 s on 16 vCPUs (AMD EPYC)."]}}